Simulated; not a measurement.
{"formula": "SiS2", "space_group": "I-42d", "property": "vacancy", "of": {"defect": "S vacancy", "charge": 0}, "method": {"name": "r²SCAN supercell, relaxed in a fixed cell", "program": "dft", "known_error": "In 25 pure metals the vacancy's energy was 0.3 eV from the measured one on average and up to 1.1 eV off, and five vacancies other than O's in compounds with a gap were 0.2 to 1.1 eV too low; no alloy or metallic compound was checked, and of magnetic compounds only two oxides, whose O vacancies were 0.3 and 0.9 eV too high."}, "notes": ["It is in a supercell of 60 atoms that repeats every 10.3 Å.", "In the compound the chemical potential of S is at most its element's, and wherever it is lower, the vacancy costs less by as much.", "Only the neutral defect was calculated, though in a crystal with a gap a charged one may cost less.", "The remaining notes are on the crystal's structure and ground state.", "The measured crystal that matches it was made under high pressure, and may be only metastable at normal pressure.", "A real form can lie above another if it is made at high pressure or temperature. DFT can also misrank two forms, as r²SCAN puts rutile above anatase, and hcp Co above bcc.", "The gap in r²SCAN is typically 20 to 30% too narrow, by our tests."], "caution": "The crystal's structure or ground state is in some doubt; see the notes after the results.", "structure": {"cell": {"a": 5.553, "c": 8.7}, "sites": [["Si", "4a", 0, 0, 0], ["S", "8d", 0.2177, 0.25, 0.125]], "relaxed_in": "r²SCAN", "starting_structure": "a measured one from the Crystallography Open Database"}, "values": {"formation_energy_with_its_atom_put_in_its_element_eV": 2.45, "the_same_with_no_atom_moved_eV": 3.36, "element_as": "orthorhombic S₈ (space group Fddd)", "change_of_net_moment_muB": 0.0}, "ground_state": {"method": "r²SCAN", "program": "dft", "energy_above_hull_meV_per_atom": 22, "magnetic_order": "none"}, "notes_on_the_results": {"notes": ["Relaxing moves the nearest atoms: 2 Si by 0.29 Å inwards on average. The distances that shorten by 0.4 Å or more, to under 3.6 Å, are 1 Si–Si from 3.53 to 2.58 Å and 1 S–Si from 3.88 to 3.45 Å.", "The crystal's gap in r²SCAN is 3.53 eV, and the vacancy leaves no level deep in it, and no free electrons or holes. Its empty levels lie down to about 0.2 eV under the conduction band, and its filled levels lie in the valence band or near it, so any electrons that it frees lie that low, which doesn't rule out a deep donor.", "A learned potential (PET-OMat) gave DFT its first guess, and found no other low minimum by pushing the atoms around this vacancy. From the undistorted crystal, DFT reached the same energy.", "The remaining notes are on the crystal's structure and ground state.", "The crystal lies 22 meV per atom above another structure of this formula, one built by analogy with a form of GeS₂, in space group P2_1/c, whose strongest bonds, judged by their lengths, form layers."]}, "run_times": {"this_property": ["The learned potential PET-OMat, relaxations of a supercell with a vacancy (59 atoms, 1 defect position): 58 s on 16 vCPUs (AMD EPYC).", "r²SCAN relaxation in a fixed cell, 3 runs (8 k-points): from 29 s (59 atoms, 5 steps) to 29 s (60 atoms, 6 steps) on 16 vCPUs (AMD EPYC), summing to 87 s.", "r²SCAN single point, 6 runs (59 atoms): from 20 s (12 k-points) to 37 s (8 k-points, spin-polarised) on 16 vCPUs (AMD EPYC), summing to 3.0 min.", "r²SCAN single point, 2 runs (6 atoms): 9 s (80 k-points) and 11 s (120 k-points) on 4 vCPUs (AMD EPYC).", "Together these used 88 vCPU-minutes.", "Its runs, timed or not, include those on the perfect crystal, but not any shared ones behind its element's energy."]}}